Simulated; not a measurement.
{"formula": "Nb2V3Mn", "space_group": "R-3m", "property": "orbital make-up of the electronic states", "method": {"name": "r²SCAN, with Löwdin's projections of the states", "program": "our DFT code", "known_error": "In our tests on 61 crystals, our DFT code and VASP agreed within 0.05 eV on a centre and 1 point on a share nine times in ten, but another choice of orbitals often changes a share by 10 to 60% of itself, and typically moves a centre by 0.1 eV, or by 0.3 for an early metal's d and 0.7 for a metal's p."}, "notes": ["Our DFT code projects the states on free atoms' orbitals, made orthogonal by Löwdin's method, and our own script averages over energy, so counts and shares are approximate.", "A shell's centre is the mean energy of the middle 80% of its filled states, over all its element's atoms, and its marks are the means around their 10% and 90% points. Its count includes its share of the bonds, so a formally empty shell has one too.", "Energies are from the Fermi level, and states are counted down to −12 eV, or −17 for Nb 4d and V 3d. A shell may have gaps between its marks, so its centre is a mean and needn't be a level. Weight in a distant band can pull a mark far out, and the centre too.", "Densities of states are of both spins, and are converged to about 5%, except beside narrow peaks and in dips. Those at the Fermi level are averaged over about 0.1 eV, so beside a steep edge they take in its tail.", "The rest of the states lies in shells that aren't named, such as most elements' outer s, or in no orbital, as between the atoms. Most metals' empty p shells aren't projected on, so their neighbours' counts and shares take in part of that weight."], "caution": "The crystal's structure or ground state is in some doubt; see the notes after the results.", "values": {"filled_shells": {"Nb 4d": {"electrons_per_atom": 4.3, "centre_eV": -1.94, "lower_mark_eV": -3.6, "upper_mark_eV": -0.7}, "V 3d": {"electrons_per_atom": 3.9, "centre_eV": -1.66, "lower_mark_eV": -3.4, "upper_mark_eV": -0.5}, "Mn 3d": {"electrons_per_atom": 5.9, "centre_eV": -1.89, "lower_mark_eV": -3.3, "upper_mark_eV": -0.9}}, "states_at_the_fermi_level_per_eV_per_atom": 0.43, "mean_states_per_eV_per_atom_in_ranges_from_the_fermi_level": {"−1.5 to 0 eV": 1.38, "−0.3 to 0 eV": 0.49, "0 to 0.3 eV": 0.51, "0 to 1.5 eV": 1.1}, "shares_at_the_fermi_level_percent": {"V 3d": 52, "Nb 4d": 22, "Mn 3d": 15, "the rest": 11}, "states_at_the_fermi_level_per_eV_per_atom_of_its_element": {"Nb 4d": 0.28, "V 3d": 0.45, "Mn 3d": 0.39}}, "structure": {"cell": {"a": 5.044, "c": 11.937}, "sites": [["Nb", "6c", 0, 0, 0.3745], ["V", "9d", 0.5, 0, 0.5], ["Mn", "3a", 0, 0, 0]], "relaxed_in": "r²SCAN", "starting_structure": "a calculated one from the Alexandria database"}, "ground_state": {"method": "r²SCAN", "program": "our DFT code", "energy_above_hull_meV_per_atom": 0, "magnetic_order": "antiferromagnetic", "kind_of_order_is_decided_in_this_method": false}, "notes_on_the_results": {"notes": ["Within 1.5 eV of the Fermi level the density of states, per eV and atom and averaged over about 0.1 eV, is highest (2.47) at the lower end of that range. Within 1.5 eV of the Fermi level it is lowest (0.42) at −0.05 eV.", "The remaining notes are on the crystal's structure and ground state.", "The magnetic order is undecided, since the lowest states are too close to rank with confidence. DFT often gives a metal weak moments that the real one lacks, so this one's may not be real."]}, "run_times": {"this_property": ["Our DFT code, r²SCAN single point with density of states (12 atoms, 9×9×9 k-mesh, 16×16×16 k-mesh for the density of states, spin-polarised): 2.8 min on 16 vCPUs (AMD EPYC)."]}}